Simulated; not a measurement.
{"series": "The residual resistivity of W (bcc) with F on sites of W", "what_changes": "their number", "about": "These values are gathered from the members' own records, and the series may have further members that aren't given here. A pair of members is compared in the methods that have both. The methods disagree on it if two put it in opposite orders, each by more than any stated margin, and it's otherwise too close to tell if one is within that margin. Signs are counted likewise. A percentage is null where the mean size is within the margin. Agreement between methods doesn't show that they're right.", "quantities": [{"quantity": "the residual resistivity, in µΩ·cm", "methods_and_checks": ["The Kubo–Greenwood formula on plane-wave DFT in VASP, with our own extrapolation from an added scattering rate η to none, in three random supercells of about 200 sites, with their atoms at rest after relaxations by a learned potential and then PBEsol. The cells' scatter leaves a value unsure by several per cent or more, in all the methods alike, so close members' order is unsure. We didn't calculate whether a crystal would hold so much disorder. We compared about 680 of our results with about 3 defects for each 100 sites, in PBEsol, with the dilute limit by another method and program, which they needn't match exactly. In hosts with ample carriers, about 530 defects with no spin gave a median of 0.99 times that limit, with four fifths between 0.78 and 1.22 times, and all between 0.3 and 2.5. Another 70 weak scatterers, whose limit is under 5 µΩ·cm, gave 0.8 to 2.3 times, and 34 that were run with spin 0.2 to 1.9. In semimetals and other hosts with few carriers, 46 gave 0.1 to 3.3 times. That leaves out the cases that we call unresolved and ten whose guests lay in another place, and no larger amount was compared. The functionals share these errors, so their spread is no bound on them. This method narrowly passed its lab check on crystals. r²SCAN (or PBEsol, for three with moments) was off by a factor of 1.32 on average, where our limit for passing is 1.35, against the measured residual resistivities of 21 crystals with 2 to 26% of vacancies or solutes. It gave 0.6 to 1.3 times the measured value, but 3.5 times for one nitride whose perfect crystal is unstable. It put in the right order all ten pairs that differ only in amount, and whose measured values differ by over 20%. None had interstitials or exchanged atoms, and none was of NiAl, TiN, Ru, Mo, Rh or Ir."], "members": [{"member": "3.0 for each 100 of all its sites", "note": "Spin–orbit coupling, which these values lack, raised the resistivity of a lone defect of their sort by 18% in our other runs. In the relaxation up to 6 of a cell's atoms on sites moved by over 0.6 Å, so many of its defects may have changed their form, and the name says only how they began.", "r²SCAN": 42.9, "PBEsol": 40.1, "LDA": 38.3}, {"member": "6.0 for each 100 of all its sites", "note": "Spin–orbit coupling, which these values lack, raised the resistivity of a lone defect of their sort by 18% in our other runs. In the relaxation up to 12 of a cell's atoms on sites moved by over 0.6 Å, so many of its defects may have changed their form, and the name says only how they began.", "r²SCAN": 74.7, "PBEsol": 69.9, "LDA": 67.0}, {"member": "12.0 for each 100 of all its sites", "note": "Spin–orbit coupling, which these values lack, raised the resistivity of a lone defect of their sort by 18% in our other runs. In the relaxation up to 12% of a cell's atoms on sites moved by over 0.6 Å, so the lattice has partly rebuilt itself, and the name says only how it began.", "r²SCAN": 116.0, "PBEsol": 109.0, "LDA": 106.0}], "agreement": {"margin": 2.0, "all methods": {"on_each_member's_sign": {"agree": 3, "disagree": 0}, "on_each_pair's_order": {"agree": 3, "disagree": 0}}, "PBEsol against r²SCAN": {"on_each_member's_sign": {"agree": 3, "disagree": 0}, "on_each_pair's_order": {"agree": 3, "disagree": 0}, "mean_difference": -4.87, "mean_absolute_difference_as_percent_of_the_mean_size": 6.2, "mean_absolute_difference_in_changes_between_members_as_percent_of_their_mean_size": 5.7}, "LDA against r²SCAN": {"on_each_member's_sign": {"agree": 3, "disagree": 0}, "on_each_pair's_order": {"agree": 3, "disagree": 0}, "mean_difference": -7.43, "mean_absolute_difference_as_percent_of_the_mean_size": 9.5, "mean_absolute_difference_in_changes_between_members_as_percent_of_their_mean_size": 7.4}}}]}